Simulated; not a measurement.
{"title": "H₂O breaking the Si–Si back bond of (*Si)₃Si(CH₃), with a second H₂O as the proton's relay, on Si(111), with one CH₃ on each top Si atom", "sort": "cleavage of a back bond", "process": "chemical etching, by neutral molecules or atoms in a vacuum, with no ions, light or solvent", "equation": "(*Si)₃Si(CH₃) + H₂O(g) + H₂O(g) → (*Si)₂Si(CH₃)(OH) + *SiH + H₂O(g)", "notation": "A star marks an atom that is bound to the rest of the solid, a dot a dangling bond, and (g) one molecule or atom in the gas.", "surface": "Si(111), with one CH₃ on each top Si atom.", "molecules": ["H₂O, water"], "series": [{"series": "A molecule breaks one of a surface atom's bonds (the proton's relay: H₂O; the surface: Si(111), with one CH₃ on each top Si atom; the site: 1; the bond: to *Si (a back bond); the atom's end groups: (CH₃); the atom's bonds to the solid: 3)", "what_changes": "the etchant", "here": "H₂O"}, {"series": "A molecule breaks one of a surface atom's bonds (the etchant: H₂O; the surface: Si(111), with one CH₃ on each top Si atom; the site: 1; the bond: to *Si (a back bond); the atom's end groups: (CH₃); the atom's bonds to the solid: 3)", "what_changes": "the proton's relay", "here": "H₂O"}], "method": {"slab": "The slab was cut from the bulk crystal, with 3 bilayers and an H-capped back. The lowest bilayer and its H are held. For this record DFT relaxed all but the 27 held atoms of the slab's 99 (Si₅₄C₉H₃₆), in a periodic cell of 11.53 by 11.53 Å at 120° (1.15 nm²) that is 27.5 Å high. The cell's sides and the held atoms' places were set beforehand, with our DFT code, another plane-wave PAW code.", "dft": "Plane-wave PAW DFT in VASP 6.6.1, with a cutoff of 500 eV, a 2×2 mesh of k-points shifted from Γ by 0.5 and 0.5 of a step, Gaussian smearing of 0.01 eV and a dipole correction. Each gas is one molecule in a box, at the same cutoff. The PAW datasets are VASP's C_GW_new, H_GW, O_GW_new and Si, whose projectors are applied in real space on slabs. Structures were converged on r²SCAN+rVV10's own forces, to 0.03 eV/Å unless a doubt says otherwise, by our optimiser, in which a learned potential only chooses the next point. Each energy is then a single point from a fresh start, with its total moment held at a whole number. Where a closed shell on a slab had orbitals that polarise easily, or a narrow gap, a start with opposed moments was tried too, and a triplet if that won, if the gap was narrow or, in r²SCAN+rVV10, if one atom had filled and empty levels close together. A molecule with a small gap was tried at other total moments. Other methods began from r²SCAN+rVV10's moments, and on a slab kept an open shell's total. The lowest state is given, and that search can miss a lower one. The values in HSE06-D3(BJ), rev-vdW-DF2 and RPBE are such single points on r²SCAN+rVV10's structures, and not those methods' own minima or saddles. RPBE has no dispersion term, so can put a state that dispersion binds, as it does a large adsorbed molecule, far too high. Short launches in RPBE start each run, seed its spins, and print the charges of r²SCAN+rVV10's orbitals, which they then hold still. Their energies and forces, of which VASP can warn, aren't used. HSE06's exact exchange is on VASP's coarser grid (PRECFOCK = Fast), which by an estimate puts about 1% of such cases off by 0.02 to 0.05 eV, or over 10% of a small value.", "search": "Paths were searched with the potential PET-MAD (PET-MAD-S 1.6, learned from r²SCAN without spin), with D3(BJ) added. From 3 choices of reacting atoms it relaxed 179 poses with the bonds half made, tried to climb from 26 of them to saddles, and drove the bonds from 16 other starts, and found 31 paths, repeats included. 7 of the lowest paths were then tried in DFT. The record gives one that runs downhill from the gas if there is one, and otherwise the lowest, preferring those without side reactions. Each saddle has a negative curvature in DFT, and was followed down on both sides. A lower path, or another reaction altogether, may exist. Any barrier between the gas and the path's start wasn't searched for in DFT. Beside those counts, a second search from 40 new starts, with another learned potential, offered DFT two further paths. The path that is given came from it. The lowest product was also sought by a second search, from new starts.", "clusters": "A value “on a cluster” is the slab's in HSE06-D3(BJ), plus the named method's less HSE06-D3(BJ)'s on CH22O2Si7, which is cut from each structure around the reacting atoms, with H on its 15 cut bonds. A gas is its own cluster. Those runs are PySCF's, all-electron and scalar-relativistic (X2C), with density fitting and no counterpoise correction. The functionals are in x2c-TZVPPall with added diffuse functions, and the VV10 and rVV10 terms are evaluated on densities that were converged without them. CCSD(T) is on restricted Hartree–Fock orbitals in x2c-TZVPPall, with a frozen core, and without the empty natural orbitals that MP2 and HSE06 hardly fill. MP2 adds those orbitals and the step to x2c-QZVPPall with diffuse functions, without extrapolating. Whatever the cluster leaves out, such as most of a molecule's binding by dispersion, stays the hybrid's. As a test of the cut, the change from r²SCAN+rVV10 to HSE06-D3(BJ) in the reaction energy differs by 0.05 eV between cluster and slab, or 6% of that value. In six steps of deposition, ωB97M-V's values on a cluster lay a mean 0.07 eV (6%) from its values on the whole slab in our DFT code, mostly binding more, and 0.19 eV (25%) for one adsorption.", "zero_point_terms": "They are harmonic, from the vibrations of 17 atoms at and around the reacting bonds, with all the others held. DFT's are from central differences of 0.03 Å, which soften the turning of an X–H, so that a free H₂'s or HF's reads up to about 200i cm⁻¹. "}, "known_errors": ["Where 17 saddles from the same search were set against experiments, mostly for small molecules on silicon and metals, r²SCAN+rVV10's energy from the gas was off by 0.38 eV on average (70% of their mean size), and too low in 16. Against seven measured activation energies of eliminations from silanes, halodisilanes and germanes in the gas, r²SCAN+rVV10 with zero-point terms was off by 0.18 eV on average (8%), and missed our mark on the changes between like reactions (0.28 eV off, or about 100% of their mean size). On those molecules ωB97M-V (7%) and CCSD(T) (5%) met our marks. The highest step of one atom's removal didn't predict the measured activation energies of eight whole etches of Si and SiO₂, and missed our mark. Three of those, all by halogens or their atoms, had a stage for which no path to a stable product was found, and the other five were off by 0.8 eV on average (about 80%). These checks, and any counts of repeated searches, are from calculations in our DFT code, another code. The quickest 26 of 28 steps that were searched afresh in both codes had the same sort of outcome, though in one a search found only a part of the path. Their r²SCAN+rVV10 barriers and other energies differed by a mean 0.018 eV (under 2%), and by at most 0.05 eV but for two reaction energies (0.13 and 0.28 eV), whose searches probably found different products. The other 2 weren't compared.", "In a random 44 steps with a whole barrier, a harder search from another seed moved that by a mean 0.04 eV (3%), and lowered no highest saddle by over 0.05 eV, but in two it found only a barrier 0.3 or 0.5 eV (5 or 48%) higher. Of eight with a partial or stray path, it lowered one by 1.05 eV (75% of those barriers' mean). Of 11 with no barrier, it gave a saddle in one. ", "Energies are electronic ones, extrapolated to no smearing, with no zero-point, thermal or entropy terms and no spin–orbit coupling. They hold for this slab and coverage, and the slab's size wasn't varied for this case."], "doubts": ["Some of these results are doubtful; see the notes after them."], "reacting_bonds": {"mechanism_searched": "The reacting Si atom gains OH, and the Si atom from which it parts gains H. The proton goes by way of a second H₂O, which takes it and gives up one of its own.", "site_and_mechanism": "by a relay", "bonds_to_form": ["Si46–O100", "O103–H101", "Si37–H104"], "bonds_to_break": ["O100–H101", "O103–H104", "Si46–Si37"]}, "outcome": "One saddle was found on the path.", "values": [{"quantity": "barrier, for a later part of the step", "definition": "The energy of the saddle less that of the adsorbed complex. The path itself starts 2.24 eV above the latter, and no barrier between those two was calculated.", "eV": {"r²SCAN+rVV10": 3.47, "CCSD(T) on a cluster": 3.86, "HSE06-D3(BJ)": 3.78, "rev-vdW-DF2": 3.46, "RPBE": 4.74, "ωB97M-V on a cluster": 3.65}, "agreement": "The slab's 3 methods with dispersion span 0.32 eV, or 9% of r²SCAN+rVV10's value.", "zero_point_term_to_add_eV": {"r²SCAN+rVV10": -0.03}}, {"quantity": "saddle's energy from the gas, for a later part of the step", "definition": "The energy of the saddle less that of the reactants apart. It's negative where the saddle lies below the gas's level.", "eV": {"r²SCAN+rVV10": 2.96, "CCSD(T) on a cluster": 3.44, "HSE06-D3(BJ)": 3.33, "rev-vdW-DF2": 3.01, "RPBE": 4.65, "ωB97M-V on a cluster": 3.21}, "agreement": "The slab's 3 methods with dispersion agree on the sign, and span 0.37 eV, or 13% of r²SCAN+rVV10's value. RPBE, without dispersion, has the same sign as r²SCAN+rVV10.", "zero_point_term_to_add_eV": {"r²SCAN+rVV10": 0.08}}, {"quantity": "reverse barrier, for a part of the step", "definition": "The energy of the saddle less that of the path's end.", "eV": {"r²SCAN+rVV10": 2.56, "CCSD(T) on a cluster": 2.83, "HSE06-D3(BJ)": 2.68, "rev-vdW-DF2": 2.49, "RPBE": 3.12, "ωB97M-V on a cluster": 2.72}, "agreement": "The slab's 3 methods with dispersion span 0.19 eV, or 7% of r²SCAN+rVV10's value.", "zero_point_term_to_add_eV": {"r²SCAN+rVV10": -0.02}}, {"quantity": "adsorption energy", "definition": "The energy of the adsorbed complex less that of the reactants apart. It's negative where the gas binds, before it reacts. Only places near the reacting sites were searched.", "eV": {"r²SCAN+rVV10": -0.52, "CCSD(T) on a cluster": -0.42, "HSE06-D3(BJ)": -0.46, "rev-vdW-DF2": -0.45, "RPBE": -0.09, "ωB97M-V on a cluster": -0.44}, "agreement": "The slab's 3 methods with dispersion agree on the sign, and span 0.07 eV, or 13% of r²SCAN+rVV10's value. RPBE, without dispersion, has the same sign as r²SCAN+rVV10.", "zero_point_term_to_add_eV": {"r²SCAN+rVV10": 0.11}}, {"quantity": "reaction energy", "definition": "The energy of the products apart less that of the reactants apart. It's negative where the step releases energy. The surface after was relaxed from this path's end, and may not be in its lowest form.", "eV": {"r²SCAN+rVV10": 0.74, "CCSD(T) on a cluster": 0.9, "HSE06-D3(BJ)": 0.94, "rev-vdW-DF2": 0.82, "RPBE": 1.59, "ωB97M-V on a cluster": 0.78}, "agreement": "The slab's 3 methods with dispersion agree on the sign, and span 0.20 eV, or 27% of r²SCAN+rVV10's value. RPBE, without dispersion, has the same sign as r²SCAN+rVV10.", "zero_point_term_to_add_eV": {"r²SCAN+rVV10": 0.04}}, {"quantity": "reaction energy before anything leaves", "definition": "The energy of the path's end less that of the reactants apart.", "eV": {"r²SCAN+rVV10": 0.4, "CCSD(T) on a cluster": 0.61, "HSE06-D3(BJ)": 0.64, "rev-vdW-DF2": 0.52, "RPBE": 1.54, "ωB97M-V on a cluster": 0.49}, "agreement": "The slab's 3 methods with dispersion agree on the sign, and span 0.24 eV, or 60% of r²SCAN+rVV10's value. RPBE, without dispersion, has the same sign as r²SCAN+rVV10.", "zero_point_term_to_add_eV": {"r²SCAN+rVV10": 0.1}}, {"quantity": "desorption energy of what leaves", "definition": "The energy of the products apart less that of the path's end. It includes the surface's relaxation afterwards, and no barrier to it was searched for.", "eV": {"r²SCAN+rVV10": 0.34, "CCSD(T) on a cluster": 0.28, "HSE06-D3(BJ)": 0.3, "rev-vdW-DF2": 0.3, "RPBE": 0.05, "ωB97M-V on a cluster": 0.29}, "agreement": "The slab's 3 methods with dispersion agree on the sign, and span 0.04 eV, or 12% of r²SCAN+rVV10's value. RPBE, without dispersion, has the same sign as r²SCAN+rVV10.", "zero_point_term_to_add_eV": {"r²SCAN+rVV10": -0.06}}], "notes": ["A separate search over sites and conformers found no product of this equation alone that lies more than 0.05 eV below this path's.", "No rate is given, since the barrier or the vibrations that were calculated don't support one."], "states": {"about": "All of these are r²SCAN+rVV10's, unless a key names another method. An atom's number is its place in the cell, and a bonded neighbour is any atom within about 1.3 times the sum of the covalent radii, which at a saddle can be a mere contact. Energies count from the surface before the step, with any arriving gas far away. An imaginary wavenumber is from DFT's curvature along a direction that the optimiser's model gave, so its size is roughly a lower limit. Stiff vibrations are the harmonic ones above 1300 cm⁻¹, of the atoms around the reacting bonds alone. A slab's gap and edges are those of the whole thin slab at its k-points, surface states and underside included, so they aren't the material's own. Those points omit Γ, so they can overstate even the slab's gap, and serve only to compare states. Where a molecule has no bound empty level, its LUMO is a state of its box. The dipole is the whole cell's, and is positive where its positive end is on top. Bader's charges are left out where their basins were doubtful, and on a slab with covalent bonds between like atoms, where their signs can mislead. Hirshfeld's are on another scale, and are usually several times smaller. ", "in_order": [{"state": "the surface before the step", "is": "a minimum", "lengths_Å": {"Si46–Si37": 2.36}, "stiff_vibrations_per_cm": [1446, 1448, 3024, 3109, 3111], "bonded_neighbours_Å": {"Si37": "Si31 2.35, Si50 2.36, Si46 2.36, Si49 2.36", "Si46": "C64 1.91, Si37 2.36, Si45 2.36, Si43 2.36"}, "hirshfeld_charges_e": {"Si37": -0.01, "Si46": 0.1}, "gap_eV": {"r²SCAN+rVV10": 1.38, "HSE06-D3(BJ)": 1.81}, "band_edges_from_the_vacuum_eV": {"r²SCAN+rVV10": {"highest_filled": -4.1, "lowest_empty": -2.71}, "HSE06-D3(BJ)": {"highest_filled": -4.37, "lowest_empty": -2.56}}, "dipole_e_Å": 0.59}, {"state": "the first arriving gas", "is": "a molecule of H₂O", "lengths_Å": {"O100–H101": 0.96}, "stiff_vibrations_per_cm": [1629, 3778, 3882], "bonded_neighbours_Å": {"O100": "H101 0.96, H102 0.96", "H101": "O100 0.96"}, "hirshfeld_charges_e": {"O100": -0.31, "H101": 0.15}, "homo_lumo_gap_eV": {"r²SCAN+rVV10": 7.19, "HSE06-D3(BJ)": 7.95}}, {"state": "the second arriving gas", "is": "a molecule of H₂O", "lengths_Å": {"O103–H104": 0.96}, "stiff_vibrations_per_cm": [1629, 3778, 3882], "bonded_neighbours_Å": {"O103": "H104 0.96, H105 0.96", "H104": "O103 0.96"}, "hirshfeld_charges_e": {"O103": -0.31, "H104": 0.15}, "homo_lumo_gap_eV": {"r²SCAN+rVV10": 7.19, "HSE06-D3(BJ)": 7.95}}, {"state": "the adsorbed complex", "is": "a minimum off the path, the lowest that was found with the gas whole, which may lie at another site", "energy_eV": -0.52, "lengths_Å": {"O103–H101": 1.87, "O100–H101": 0.97, "O103–H104": 0.96, "H105–C72": 2.4, "H105–H73": 2.04}, "bonded_neighbours_Å": {"C72": "H74 1.09, H75 1.09, H73 1.09, Si48 1.91", "H73": "C72 1.09", "O100": "H102 0.96, H101 0.97", "H101": "O100 0.97", "O103": "H104 0.96, H105 0.97", "H104": "O103 0.96", "H105": "O103 0.97"}, "hirshfeld_charges_e": {"C72": -0.2, "H73": 0.04, "O100": -0.3, "H101": 0.1, "O103": -0.25, "H104": 0.17, "H105": 0.14}, "gap_eV": {"r²SCAN+rVV10": 1.38, "HSE06-D3(BJ)": 1.81}, "dipole_e_Å": 0.63}, {"state": "the path's start", "is": "a minimum", "energy_eV": 1.72, "lengths_Å": {"Si46–O100": 4.78, "O103–H101": 1.88, "Si37–H104": 1.61, "O100–H101": 0.97, "O103–H104": 2.43, "Si46–Si37": 3.01}, "other_bonds_since_the_reactants": "Si37–O103 and Si46–H104 formed"}, {"state": "the saddle", "is": "a saddle", "energy_eV": 2.96, "lengths_Å": {"Si46–O100": 2.17, "O103–H101": 1.29, "Si37–H104": 1.57, "O100–H101": 1.1, "O103–H104": 2.28, "Si46–Si37": 3.08}, "angles_deg": {"H101–O100–Si46": 90, "Si37–Si46–O100": 68, "O100–H101–O103": 156, "H104–O103–H101": 75, "O103–H104–Si37": 59, "Si46–Si37–H104": 14}, "imaginary_wavenumber_per_cm": 241, "bonded_neighbours_Å": {"Si37": "H104 1.57, O103 1.99, Si50 2.31, Si49 2.33, Si31 2.61", "Si46": "H104 1.60, C64 1.90, O100 2.17, Si45 2.32, Si43 2.39", "O100": "H102 0.96, H101 1.10, Si46 2.17", "H101": "O100 1.10", "O103": "H105 0.96, Si37 1.99", "H104": "Si37 1.57, Si46 1.60"}, "hirshfeld_charges_e": {"Si37": 0.13, "Si46": 0.23, "O100": -0.2, "H101": 0.09, "O103": -0.24, "H104": -0.08}, "gap_eV": {"r²SCAN+rVV10": 1.39, "HSE06-D3(BJ)": 1.82}, "dipole_e_Å": 0.79}, {"state": "the path's end", "is": "a minimum", "energy_eV": 0.4, "lengths_Å": {"Si46–O100": 1.68, "O103–H101": 0.97, "Si37–H104": 1.5, "O100–H101": 1.86, "O103–H104": 5.21, "Si46–Si37": 3.44}, "bonded_neighbours_Å": {"Si37": "H104 1.50, Si31 2.29, Si49 2.35, Si50 2.35", "Si46": "O100 1.68, C64 1.88, Si45 2.39, Si43 2.39", "O100": "H102 0.96, Si46 1.68", "H101": "O103 0.97", "O103": "H105 0.96, H101 0.97", "H104": "Si37 1.50"}, "hirshfeld_charges_e": {"Si37": 0.04, "Si46": 0.25, "O100": -0.23, "H101": 0.1, "O103": -0.31, "H104": -0.09}, "gap_eV": {"r²SCAN+rVV10": 1.45, "HSE06-D3(BJ)": 1.88}, "dipole_e_Å": 0.21}, {"state": "the surface after the step", "is": "a minimum", "lengths_Å": {"Si46–O100": 1.67, "Si37–H104": 1.5, "Si46–Si37": 3.43}, "stiff_vibrations_per_cm": [1446, 1450, 2074, 3034, 3102, 3218, 3720], "bonded_neighbours_Å": {"Si37": "H104 1.50, Si31 2.29, Si49 2.34, Si50 2.35", "Si46": "O100 1.67, C64 1.88, Si43 2.39, Si45 2.39", "O100": "H102 0.96, Si46 1.67", "H104": "Si37 1.50"}, "hirshfeld_charges_e": {"Si37": 0.04, "Si46": 0.25, "O100": -0.26, "H104": -0.09}, "gap_eV": {"r²SCAN+rVV10": 1.45, "HSE06-D3(BJ)": 1.88}, "band_edges_from_the_vacuum_eV": {"r²SCAN+rVV10": {"highest_filled": -4.33, "lowest_empty": -2.88}, "HSE06-D3(BJ)": {"highest_filled": -4.6, "lowest_empty": -2.72}}, "dipole_e_Å": 0.45}, {"state": "the leaving gas", "is": "a molecule of H₂O", "lengths_Å": {"O103–H101": 0.96}, "stiff_vibrations_per_cm": [1634, 3782, 3886], "bonded_neighbours_Å": {"H101": "O103 0.96", "O103": "H101 0.96, H105 0.96"}, "hirshfeld_charges_e": {"H101": 0.15, "O103": -0.31}, "homo_lumo_gap_eV": {"r²SCAN+rVV10": 7.2, "HSE06-D3(BJ)": 7.96}}]}, "structures": {"about": "Positions in Å of the reacting groups and the atoms that hold them, with the vacuum along +z. The minima and saddles are r²SCAN+rVV10's. The slab is periodic in its plane, so two bonded atoms may be printed a cell apart.", "the path's start": "Si31 5.80 5.56 11.69; Si37 6.00 5.66 14.47; Si43 1.80 5.56 13.69; Si45 3.81 2.11 13.70; Si46 3.39 4.18 14.64; Si49 7.88 4.33 14.63; Si50 5.78 7.97 14.61; C64 3.24 4.08 16.50; O100 5.90 4.13 18.70; H101 5.87 4.57 17.83; H102 5.04 4.28 19.09; O103 5.68 5.42 16.17; H104 4.63 4.93 14.04; H105 5.15 6.13 16.56", "the saddle": "Si31 5.79 5.57 11.64; Si37 5.97 5.74 14.24; Si43 1.91 5.48 13.76; Si45 3.81 2.08 13.72; Si46 3.47 4.06 14.88; Si49 7.81 4.37 14.61; Si50 5.80 8.02 14.56; C64 2.77 4.26 16.63; O100 5.21 3.37 15.98; H101 5.42 4.40 16.30; H102 4.91 2.86 16.74; O103 5.48 5.68 16.17; H104 4.61 4.94 14.19; H105 6.14 6.10 16.72", "the path's end": "Si31 5.83 5.59 11.24; Si37 5.89 5.61 13.53; Si43 1.85 5.49 13.91; Si45 3.76 2.19 13.91; Si46 3.30 4.12 15.24; Si49 7.65 4.41 14.50; Si50 5.71 7.75 14.48; C64 2.42 3.60 16.82; O100 4.52 4.84 16.15; H101 4.38 5.30 17.94; H102 5.20 5.34 15.68; O103 4.16 5.57 18.85; H104 4.60 4.86 13.71; H105 4.84 6.20 19.09"}, "notes_on_the_results": {"doubts": ["The path's start lies 2.24 eV above the adsorbed complex. No path up to it was converged, so a higher saddle may lie there.", "At the path's start Si37–Si46 and O103–H104 parted already. No saddle was located for that, and one may lie higher."]}, "run_times": ["search for the step's paths with the learned potential PET-MAD and D3(BJ) (105 atoms): 5,577 s on 16 vCPUs (AMD EPYC).", "starts for a second search with the learned potential PET-MAD and D3(BJ) (105 atoms): 447 s on 8 vCPUs (AMD EPYC).", "searches for saddles and their ends with a learned potential, and not DFT (105 atoms): 82 s on one shared H100.", "single points on a second search's paths with the learned potential PET-MAD and D3(BJ) (105 atoms): 154 s on 4 vCPUs (AMD EPYC).", "search for the lowest product with the learned potential PET-MAD and D3(BJ), 2 runs (102 to 105 atoms): 352 to 492 s each on 16 vCPUs (AMD EPYC).", "first guesses at the step's saddles with the learned potential PET-MAD and D3(BJ) (102 atoms): 360 s on 16 vCPUs (AMD EPYC).", "relaxations with a learned potential, and not DFT (102 atoms): 46 s on one shared H100.", "checks of the proposed structures with the learned potential PET-MAD and D3(BJ) (102 atoms): 15 s on 8 vCPUs (AMD EPYC).", "single points of a molecule or a capped cluster in HSE06-D3(BJ), ωB97M-V, r²SCAN+rVV10, in a triple-zeta basis, in PySCF, 4 runs (3 to 29 atoms): 10 to 309 s each on 8 vCPUs (AMD EPYC).", "CCSD(T) of a molecule or a capped cluster in a triple-zeta basis, with MP2 in a quadruple-zeta one, in PySCF, 2 runs (26 to 29 atoms): 862 to 1,575 s each on 16 vCPUs (AMD EPYC).", "CCSD(T) of a molecule or a capped cluster in a triple-zeta basis, with MP2 in a quadruple-zeta one, in PySCF, 2 runs (3 atoms): 6 to 8 s each on 8 vCPUs (AMD EPYC).", "single points of a molecule or a capped cluster in HSE06-D3(BJ), ωB97M-V, r²SCAN+rVV10, in a triple-zeta basis, in PySCF, 3 runs (32 atoms): 196 to 309 s each on 16 vCPUs (AMD EPYC, Intel Xeon).", "CCSD(T) of a molecule or a capped cluster in a triple-zeta basis, with MP2 in a quadruple-zeta one, in PySCF, in which at least one calculation stopped for want of memory, 3 runs (32 atoms): 83 to 106 s each on 16 vCPUs (AMD EPYC).", "CCSD(T) of a molecule or a capped cluster in a triple-zeta basis, with MP2 in a quadruple-zeta one, in PySCF, 3 runs (32 atoms): 1,173 to 2,052 s each on 32 vCPUs (AMD EPYC, Intel Xeon)."]}